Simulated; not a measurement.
{"property": "core-level binding energies and their shifts (XPS)", "surface": "bare Co(0001)", "species": "HI (hydrogen iodide), after a reaction on the surface. It is split into I (bonded to the surface's Co) and H (bonded to the surface's Co). Within the adsorbate 1 I–H bond opened.", "structure_from": "r²SCAN+rVV10 in our DFT code relaxed it, after a search with a learned potential. That search was for the whole adsorbate and met this product on the way, so other products may lie lower, and the barrier to it wasn't calculated. In that functional it lies at -2.97 eV from the clean slab and the free adsorbate.", "series": ["Core levels of the products of the adsorption of the hydrogen halides on bare Co(0001), changing the halogen", "Core levels of the products of the adsorption of HI on the close-packed faces of bare metals, changing the metal", "Core levels of the products of the adsorption of HI on the metals, nitrides and oxides that meet in selective deposition, changing the surface"], "slab": "The slab was cut from the bulk crystal, with 4 atomic layers. The lowest 2 are held at the bulk's places. Here its cell has 64 Co, I and H in all, on 0.84 nm², which makes 1.19 of the added species per nm².", "definition": "A binding energy is the energy that takes one electron out of that atom's core shell, with the other electrons relaxed and the nuclei held, as in the main line of an X-ray photoelectron spectrum (XPS). It counts from the Fermi level. For a shift from a gas, the clean face's work function is added. A shift is this line less the other, so that a positive one is a higher binding energy. Its initial-state part is the change in the depth of the shell's Kohn–Sham level without a hole, and its final-state part is the rest, which is negative where the hole is better screened. Satellites, multiplets and vibrations are left out.", "method": "Plane-wave PAW DFT in VASP 6.6.1, in r²SCAN, RPBE and PBEsol, all on that one structure, with a cutoff of 450 eV, real-space projectors, Gaussian smearing of 0.15 eV, a shifted 3×3 mesh, and the Coulomb kernel cut off across the vacuum. The PAW files are Co, I and H. Each energy is the difference of two self-consistent total energies, with and without the hole (ΔSCF). The hole is spherical and has no spin, and the rest of the core is frozen. The runs are spin-polarised, with a free moment. The electron goes to the Fermi level. Our own classical correction, for a charge and its mirror image with the calculated dipole, takes out the repulsion of the hole's periodic images. Charges are Bader's, from critic2, and count the hole's own. They're only a rough guide to a shift, since a hole makes its atom's basin swell, and the border between two atoms of one element moves easily. So a species' gain of Bader electrons overstates what the hole draws from the slab, most of all where its atom is bonded to the surface. A bond here is a distance within about 0.4 Å of the sum of two covalent radii.", "scale": "The calculation gives only differences, so each functional is made to match one measured line of each element, which no shift depends on: I 3d5/2 at 627.56 eV in HI gas (as given by Beach, 1985); Co 2p3/2 at 778.06 eV from the Fermi level in CoTe₂ (as given by Shelke et al., 2025).", "known_errors": "Our lab check was on faces of metals, clean and with atoms or small molecules. r²SCAN missed 19 measured shifts of the substrate's own top atoms by 0.07 eV on average, or 20% of their mean size (RPBE by 0.06 eV and PBEsol by 0.06 eV), and by 0.1 at most, and had the right sign in 15 of the 15 of 0.2 eV or more. It missed 34 binding energies by 0.20 eV on average, or 0.05% (RPBE by 0.26 eV and PBEsol by 0.27 eV), and by 0.7 at most. In a change of those from one species or surface to another it missed by 0.29 eV, or 23% of the changes' mean size. That met our own marks. It had no case like this one, with such a species on this sort of substrate, so these values' errors may be larger. The scale of Co is set in a metallic crystal, and carries over to other materials less well. On such scales r²SCAN's binding energies of gases were off from measurements by -0.1 to +0.1 eV for Sn, -1.2 to -0.3 eV for Ti, -1.1 to -0.3 eV for Cr, +0.3 to +0.4 eV for Fe and +0.2 to +0.9 eV for Co (at most 0.3%), and no other element was tested. A distance between such a line and another element's has that error too, and shifts between like compounds should be surer. On the molecules by which we chose the PAW files, r²SCAN's shifts differed on average from those of all-electron PySCF, whose whole core relaxes, by 0.05 eV for I (1%; 3 molecules; 0.32 eV in the final-state part alone) and 0.04 eV for Co (5%; 2 molecules; 0.17 eV in the final-state part alone). In tests on Al, Cu or Ru, a line moved by 0.02 eV on average and 0.07 at most with the holes twice as far apart, at the same coverage (6 holes, in PBEsol); by 0.01 eV on average and 0.02 at most with a finer k-mesh (6 holes, in PBEsol); by 0.04 eV on average and 0.14 at most with a cutoff of 600 eV and exact projectors (6 holes, in r²SCAN). At the top of a tall species the holes' distance moved one by 0.11 eV. No thicker slab of a metal was tested. No shift of a surface species from a free molecule was checked against measurements, and such a one also has the error of the face's vacuum level. The lines are for this coverage, and include the field of the species in the other cells. In three PBEsol tests outside metals, a quarter of the coverage moved a line by 0.14 to 0.37 eV, or 14 to 27% of the species' change to the vacuum level. A line also depends on its structure: bonds 0.02 Å shorter moved one molecule's Hf 4f by 0.22 eV.", "substrate": {"about": "Its own lines are of a hole in a supercell of 36 atoms of the bulk crystal, at the slab's calculated lattice. The scales' crystals have lattices of their own, so even a pure metal's line can differ a little from the one that sets its scale.", "binding_energy_eV": {"Co 2p3/2": {"r²SCAN": 778.42, "RPBE": 778.29, "PBEsol": 778.35}}, "clean_face's_work_function_eV": {"r²SCAN": 5.01, "RPBE": 4.78, "PBEsol": 5.1}, "work_function_with_the_species_in_r²SCAN_eV": 4.75}, "lines": [{"line": "I 3d5/2", "atom": "I1", "which_is": "I, bonded to 3 Co of the surface", "atoms_like_it_with_itself": 1, "bond_lengths_ang": {"surface Co": [2.62, 2.62, 2.63]}, "height_over_the_clean_face's_outermost_heavy_atom_ang": 2.2, "binding_energy_eV": {"r²SCAN": 619.59, "RPBE": 619.66, "PBEsol": 619.63}, "shifts": [{"from": "free HI's I bonded to H", "eV": {"r²SCAN": -2.96, "RPBE": -3.12, "PBEsol": -2.82}, "initial-state_part_in_r²SCAN_eV": 0.81, "final-state_part_in_r²SCAN_eV": -3.77}], "in_r²SCAN": {"bader_charge_without_and_with_the_hole_e": [-0.29, 0.03], "species'_gain_of_bader_electrons_with_the_hole": 0.68, "correction_for_the_hole's_images_already_included_eV": -0.01}}, {"line": "Co 2p3/2", "atom": "Co2", "which_is": "surface Co bonded to 9 Co, and to I of the species", "atoms_like_it_with_itself": 3, "bond_lengths_ang": {"Co": "2.40 to 2.54", "species I": [2.62]}, "height_over_the_clean_face's_outermost_heavy_atom_ang": 0.0, "doubt": "The atom has a moment, so its measured line is split by the hole's spin, and this is only about the mean of those parts.", "binding_energy_eV": {"r²SCAN": 778.27, "RPBE": 778.1, "PBEsol": 778.15}, "shifts": [{"from": "the substrate's own line", "eV": {"r²SCAN": -0.15, "RPBE": -0.19, "PBEsol": -0.2}, "initial-state_part_in_r²SCAN_eV": -0.19, "final-state_part_in_r²SCAN_eV": 0.04}], "in_r²SCAN": {"bader_charge_without_and_with_the_hole_e": [0.04, -0.07], "moment_without_and_with_the_hole_muB": [1.8, 0.5], "correction_for_the_hole's_images_already_included_eV": 0.0}}, {"line": "Co 2p3/2", "atom": "Co3", "which_is": "surface Co bonded to H and 9 Co", "atoms_like_it_with_itself": 3, "bond_lengths_ang": {"H": [1.75], "Co": "2.42 to 2.48"}, "height_over_the_clean_face's_outermost_heavy_atom_ang": 0.0, "doubt": "The atom has a moment, so its measured line is split by the hole's spin, and this is only about the mean of those parts.", "binding_energy_eV": {"r²SCAN": 778.35, "RPBE": 778.16, "PBEsol": 778.19}, "shifts": [{"from": "the substrate's own line", "eV": {"r²SCAN": -0.06, "RPBE": -0.13, "PBEsol": -0.16}, "initial-state_part_in_r²SCAN_eV": -0.09, "final-state_part_in_r²SCAN_eV": 0.03}], "in_r²SCAN": {"bader_charge_without_and_with_the_hole_e": [0.07, -0.05], "moment_without_and_with_the_hole_muB": [1.81, 0.47], "correction_for_the_hole's_images_already_included_eV": 0.0}}], "agreement_of_the_functionals": {"shifts_whose_sign_they_agree_on": 2, "shifts_whose_sign_they_disagree_on": 0, "other_shifts_within_0.1_eV_of_zero_in_one_or_more": 1, "their_mean_span": "0.15 eV, or 14% of the shifts' mean size"}, "clean_face's_top_atoms'_binding_energies_in_r²SCAN_eV": ["Co bonded to 9 Co, 0.0 Å deep: 778.28", "Co bonded to 12 Co, 1.9 Å deep: 778.47"], "structure": {"about": "In Å, with z along the outward normal. The atoms with lines are numbered, and the rest of the species and the slab's nearest atoms follow.", "cell_ang": [[9.853, 0.0, 0.0], [-4.927, 8.533, 0.0], [0.0, 0.0, 19.0]], "atoms": ["I1 0.00 0.00 0.00", "Co2 -0.02 1.46 -2.18", "Co3 3.68 3.56 -2.19", "H 3.69 2.14 -1.17", "Co 1.21 2.13 -4.14", "Co 2.45 4.26 -4.15", "Co 4.90 4.27 -4.14", "Co -1.25 2.13 -4.15", "Co 3.67 2.13 -4.15", "Co -0.02 0.00 -4.11", "Co 1.21 3.57 -2.24", "Co -1.25 3.56 -2.24", "Co 4.91 5.67 -2.24", "Co 2.45 5.68 -2.24", "Co 2.45 1.42 -2.19", "Co 4.92 1.41 -2.18", "Co -2.49 1.43 -2.24", "Co 6.16 3.56 -2.23", "Co -1.28 -0.74 -2.17", "Co 1.26 -0.74 -2.18", "Co -0.02 4.27 -4.16", "Co -3.72 2.13 -4.14", "Co 2.44 0.00 -4.14", "Co 3.68 6.41 -4.15", "Co -2.48 0.00 -4.15"]}, "run_times": ["the ground state of a slab in VASP, in PBEsol and then RPBE and then r²SCAN (66 atoms): 4,807 s on 16 vCPUs (AMD EPYC).", "a core hole of a slab in VASP, in PBEsol and then RPBE and then r²SCAN, 3 runs (66 atoms): 4,591 to 8,321 s each on 16 vCPUs (AMD EPYC)."]}